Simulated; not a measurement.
{"formula": "TmRh2Si2", "space_group": "I4/mmm", "property": "Bader charges", "method": {"name": "r²SCAN, with Bader's analysis of the density", "program": "our DFT code", "known_error": "In our tests on ten compounds of lanthanides with 4f in the core, our DFT code's charge on the lanthanide was 0.03 to 0.08 e higher than VASP's, and no other element's differed by more."}, "notes": ["A Bader charge is not an oxidation state: in a salt it's usually smaller, and in an alloy it also counts how the atoms share the space.", "Our own script averages the atoms' charges, and gives any maximum of the density on a bond between two like atoms of a non-metal or metalloid to those atoms.", "Electrons between the atoms, as in an electride, count as an atom's unless the density has a maximum there.", "The remaining notes are on the crystal's structure and ground state.", "Tm is calculated as trivalent, with its 4f electrons held in the core, so their moment and levels are left out. Its PAW file is pslibrary's, regenerated with an added f projector that was set by agreement with VASP."], "values": {"mean_charges_e": {"Tm": 1.72, "Rh": -1.11, "Si": 0.25}, "mean_basin_volumes_Å3": {"Tm": 14.7, "Rh": 18.6, "Si": 13.8}}, "structure": {"cell": {"a": 4.016, "c": 9.872}, "sites": [["Tm", "2a", 0, 0, 0], ["Rh", "4d", 0, 0.5, 0.25], ["Si", "4e", 0, 0, 0.3788]], "relaxed_in": "r²SCAN", "starting_structure": "a calculated one from the Materials Project"}, "ground_state": {"method": "r²SCAN", "program": "our DFT code", "energy_above_hull_meV_per_atom": 0, "magnetic_order_without_4f_moments": "none"}, "run_times": {"this_property": ["Our DFT code, r²SCAN single point with Bader charges (5 atoms, 1,125 k-points): 15 s on 4 vCPUs (AMD EPYC)."]}}